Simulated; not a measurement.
{"formula": "Ge2Sb2Te5", "space_group": "P-3m1", "property": "surface energy and work function", "of": {"face": "(1 0 -1 0)", "termination": "Te (out of SbTe2), with SbTe (out of SbTe2) at 1.22 Å and Ge2Te at 2.43 Å beneath it as cut"}, "method": {"name": "r²SCAN+rVV10 on a slab", "program": "dft", "known_error": "In our r²SCAN tests, work functions were 0.2 eV too low on average and up to 0.7 (37 faces of 16 crystals), and five elements' mean surface energies within 21% of measurement; compounds' are untested."}, "notes": ["The surface stress is rough: in our test on one face of a metal, it went from 0.8 to 1.9 N/m with the mesh and the thickness.", "Layers, chains or molecules can stay where the learned potential left them, with forces under the limit, so the outer atoms' moves are unsure.", "The cut isn't flat, but goes round some atoms.", "The cut breaks 8.0 Ge–Te (2.81 to 3.25 Å) and 5.4 Sb–Te (2.99 to 3.16 Å) bonds per nm², for the two new faces together.", "The slab is bare and stoichiometric. A learned potential (PET-OMat) chose its cut and starting positions, from which r²SCAN+rVV10 relaxed it. A reconstruction may have been missed, and no other thickness was tried.", "The values leave out spin–orbit coupling."], "caution": "The crystal's structure or ground state is in some doubt; see the notes after the results.", "structure": {"cell": {"a": 4.212, "c": 17.708}, "sites": [["Ge", "2c", 0, 0, 0.3343], ["Sb", "2d", "1/3", "2/3", 0.1138], ["Te", "1a", 0, 0, 0], ["Te", "2d", "1/3", "2/3", 0.4136], ["Te", "2d", "1/3", "2/3", 0.7877]], "relaxed_in": "r²SCAN+rVV10", "starting_structure": "a calculated one from the Materials Project", "slab": {"atoms": 27, "thickness_A": 10.9, "surface_cell": {"a": 4.21, "b": 17.71, "gamma": 90.0}}}, "values": {"surface_energy_J_per_m2": 0.41, "work_function_eV": 4.72, "tensile_surface_stress_averaged_over_directions_N_per_m": 0.7, "outer_atoms_move_out_from_slab_middle_A": {"Te": 0.06}}, "measured": ["Measured on Ge2Sb2Te5 (metastable rock salt, Fm-3m): work function 5.1 eV (film, (111) face, laser photoemission)."], "ground_state": {"method": "r²SCAN+rVV10", "program": "dft", "energy_above_hull_meV_per_atom": 29, "magnetic_order": "none"}, "notes_on_the_results": {"notes": ["Another cut of this face gives 0.5 J/m².", "The remaining notes are on the crystal's structure and ground state.", "Another structure of this formula, one from the Materials Project in space group P-3m1 too but with its atoms arranged differently, lies 5 meV per atom below the crystal.", "The ground state's bands, in r²SCAN+rVV10, touch or overlap only slightly, and that functional can close a real gap.", "Spin–orbit coupling takes the ground state's density of states at the Fermi level from 0.06 to 0.03 per eV per atom."]}, "run_times": {"this_property": ["The learned potential PET-OMat, first guess at the structure, which DFT may not use (9 atoms): 14 s on 4 vCPUs (AMD EPYC).", "The learned potential PET-OMat, screening and relaxations of candidate slabs, 3 runs (at most 112 atoms): from 52 s (1 face) to 4.6 min (14 faces) on 16 vCPUs, summing to 6.5 min.", "r²SCAN+rVV10 relaxation in a fixed cell, 5 runs (cell with vacuum): from 14 s (9 atoms, 81 k-points, 3 steps) to 58 min (54 atoms, 15 k-points, 14 steps) on 16 vCPUs (AMD EPYC), summing to 94 min.", "r²SCAN+rVV10 single point (9 atoms, 169 k-points, cell with vacuum): 16 s on 4 vCPUs (AMD EPYC).", "r²SCAN+rVV10 single point, 8 runs: from 13 s (9 atoms, 676 k-points) to 7.0 min (54 atoms, 21 k-points, cell with vacuum) on 16 vCPUs, summing to 17 min.", "r²SCAN+rVV10 single point (54 atoms, 28 k-points, cell with vacuum): 2.2 min on 32 vCPUs (AMD EPYC).", "r²SCAN+rVV10 single point with band energies (9 atoms, 169 k-points, bands at 16 k-points, cell with vacuum): 8 s on 16 vCPUs (AMD EPYC).", "Together these used 33 vCPU-hours.", "These runs were for 5 cuts of its faces together."]}}